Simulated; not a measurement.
{"material": "amorphous SiO₂/largely crystalline HfO₂ with an oxide layer of 50% Pa and 50% Ti, at 3.6×10¹⁴ cations/cm²", "family": "thinner and thicker dipole layers between amorphous silica and largely crystalline hafnia", "design": {"dopant": "Pa", "codopant": "Ti", "share": 50, "cations": 4}, "added_cations_1e14_per_cm2": {"Pa": 1.81, "Ti": 1.81}, "method": "Learned potentials made this structure. NEP89 quenched the two films, and PET-MAD relaxed them, and then, with every mass set to 25 u, melted the middle of the stack at 5000 K, held it at 3200 K for 4.5 ps, cooled it to 1400 K in 9 ps and then to 100 K, and relaxed it. r²SCAN at 500 eV (PAW, Γ point, dipole correction) then relaxed it for up to 12 steps, towards 0.12 eV/Å. Atoms tagged 0 stayed where the potentials put them, and those tagged 2 moved as one body. The undoped stacks' and crystalline oxides' values were calculated beforehand in the DFT code, with the same PAW files. A threshold shift is the vacuum step of a blank, which is the same stack with a layer of HfO₂, less this stack's. The blank's layer has as many cations as this one. What HSE06 adds to the blank is taken from a blank with eight. No cell was tested for whether bonds still join the silica to the hafnia.", "check_against_measurements": "At this dose the method failed its check. With La, Al and Y, mean shifts from the blank were 0.165 V off, where predicting no shift gives 0.166, though the three came out in the measured order. From the stack with no layer, which wasn't the check's zero, they were 0.05 V off. The measured values were interpolated or scaled from other doses, and the other elements and quantities are unchecked at this one. No measured shift was compared for Pa. Measured with Ti alone, in other stacks: about +0.25 V for 1 nm of its oxide (Maeng et al., Applied Physics Letters 96, 082905, 2010).", "limits": "There is no silicon channel, gate metal or fixed charge, and the layer was put at the interface by hand. The potentials have no explicit long-range electrostatics. PET-MAD's energies favour large dipoles more than r²SCAN's do, so it probably exaggerates differences between layers. The slab's free faces can set its gap. The melt's height is fixed by an assumed volume for each oxide, which the added thickness mostly repeats.", "note": "This is one small glass. Its step scatters from glass to glass by 0.6 to 1.2 V, depending on the layer, so only the mean of many is a prediction. A state's shares are as the DFT code divides it among the atoms, and another division would give other shares.", "zero_of_the_shifts": "The blank only adds HfO₂ to HfO₂, which should shift nothing, yet its vacuum step lies 0.21 ± 0.05 V from that of the stack with no layer, for an unknown cause. So the zero of these shifts is unsure by about that much, and those from the blank were mostly more negative than the measured ones. This layer's mean shift is negative from the blank and positive from the stack with no layer, so the calculation doesn't show which way it moves a threshold.", "threshold_shift_of_all_cells_V": {"mean": -0.113, "standard_error": 0.058, "cells": 128, "mean_from_the_stack_with_no_layer": 0.1}, "r2SCAN": {"vacuum_step_hafnia_less_silica_eV": -1.928, "slab_gap_eV": 2.491, "highest_filled_state_shares": {"Si": 0.0, "O": 0.94, "Hf": 0.05, "Ti": 0.0, "Pa": 0.01}, "lowest_empty_state_shares": {"Si": 0.0, "O": 0.09, "Hf": 0.01, "Ti": 0.0, "Pa": 0.91}, "threshold_shift_V": -0.48, "largest_force_left_eV_per_angstrom": 0.104, "dopants": {"Pa": {"effective_coordination_number": 4.88, "oxygen_bond_angstrom": 2.18, "share_of_its_oxygens_on_Si": 0.25, "share_of_its_oxygens_on_Hf": 0.83}, "Ti": {"effective_coordination_number": 3.9, "oxygen_bond_angstrom": 1.81, "share_of_its_oxygens_on_Si": 0.62, "share_of_its_oxygens_on_Hf": 0.25}}, "Si_O_Si_bridges": 41, "oxygens_on_one_Si": 14, "O_O_bonds": 0}, "structure_from_the_learned_potentials": {"cell_angstrom": [10.5, 10.5, 28.0], "elements": "Si O O O O O Si O O O O O Si Si O Si O O O Si O O O Si O Si Si Si O O Si Si O Si Si Si O O O Si Si O Si O O Si O O O O O Si O Si O O O O Si O Si O Si O O O O O O O O O O O O O O O Hf Hf O O O O O Hf Hf Hf Hf O O O O O O O Hf O Hf Hf O Hf O Hf Hf O O O O O Hf O O O O O O Hf O O O Hf O O Hf Hf O Hf O O Hf O Hf Hf O Hf O O O O O O Hf Hf Ti O O O O Pa Pa O O O O O Ti", "tags": "1101111100111111100001001000011101100010000010000010101010100010111001111112221212212121112122112122222122211121121221121211111222122122111222111111111111111", "positions_angstrom": [[9.407, 1.413, 11.412], [2.099, 6.335, 13.105], [5.498, 1.942, 7.759], [4.462, 4.18, 14.683], [7.888, 1.879, 11.199], [3.604, 7.9, 9.945], [2.508, 6.853, 9.374], [1.801, 4.519, 15.232], [8.62, 5.064, 6.659], [3.021, 6.167, 7.965], [3.064, 1.223, 12.345], [6.98, 4.394, 11.292], [4.979, 8.554, 10.52], [6.788, 2.866, 11.895], [4.016, 5.013, 12.041], [10.378, 3.818, 12.423], [8.384, 6.584, 12.076], [2.45, 4.68, 5.756], [6.457, 4.384, 7.988], [3.416, 8.642, 6.22], [3.221, 0.674, 7.399], [8.148, 5.814, 9.328], [1.993, 8.897, 7.016], [6.089, 3.212, 6.937], [2.251, 8.04, 15.362], [8.752, 9.887, 7.281], [2.376, 6.126, 6.45], [6.188, 8.374, 7.771], [5.011, 3.895, 5.933], [3.65, 1.506, 9.817], [2.424, 5.243, 11.96], [4.242, 1.074, 11.258], [9.232, 0.253, 5.982], [8.26, 5.388, 10.922], [1.458, 7.442, 14.065], [0.744, 7.982, 7.543], [3.233, 3.182, 7.752], [9.786, 8.64, 7.454], [1.105, 7.62, 9.073], [7.53, 5.58, 7.775], [8.826, 3.444, 6.56], [0.48, 1.343, 7.599], [0.002, 1.269, 6.04], [3.533, 9.895, 5.19], [2.124, 5.743, 10.461], [3.462, 3.5, 6.152], [7.404, 2.807, 6.089], [4.726, 8.61, 7.153], [8.807, 0.345, 8.6], [3.287, 2.171, 5.246], [3.192, 3.512, 17.1], [3.953, 1.818, 8.301], [9.606, 10.366, 11.785], [2.821, 0.724, 5.793], [2.944, 2.132, 14.894], [9.991, 2.781, 5.633], [5.393, 2.159, 11.526], [9.069, 2.975, 8.102], [3.15, 3.631, 15.438], [6.768, 6.92, 7.353], [9.789, 1.638, 8.66], [0.836, 6.633, 6.612], [2.822, 0.866, 13.922], [7.237, 9.408, 7.107], [4.744, 10.028, 11.15], [10.324, 1.805, 10.138], [10.079, 2.238, 12.622], [3.229, 7.18, 5.539], [1.272, 0.677, 5.279], [9.61, 4.478, 11.154], [6.912, 2.925, 13.493], [6.088, 8.644, 9.347], [3.274, 5.076, 19.169], [3.584, 9.83, 16.941], [10.376, 3.872, 17.227], [10.074, 5.342, 22.761], [2.017, 5.348, 22.8], [7.585, 3.6, 20.992], [4.539, 8.75, 15.362], [0.869, 0.092, 22.381], [9.052, 9.137, 14.201], [10.112, 3.592, 20.804], [2.018, 8.842, 22.8], [9.026, 5.527, 19.052], [4.819, 5.354, 22.742], [10.276, 0.219, 18.721], [3.45, 8.847, 21.266], [7.473, 4.971, 17.802], [2.41, 8.075, 17.459], [4.24, 7.27, 17.007], [4.82, 1.853, 22.744], [9.007, 0.118, 17.112], [10.111, 7.094, 20.804], [4.86, 7.099, 20.784], [1.109, 1.816, 18.659], [8.904, 1.685, 19.175], [8.702, 5.35, 21.288], [0.886, 9.009, 18.404], [8.702, 1.85, 21.288], [0.87, 7.095, 22.383], [7.587, 7.102, 20.993], [6.11, 0.102, 22.376], [4.819, 8.851, 22.74], [7.743, 1.734, 17.518], [0.871, 3.594, 22.383], [2.331, 0.094, 20.982], [4.859, 3.597, 20.787], [6.571, 5.833, 13.835], [6.594, 8.614, 15.5], [6.007, 5.337, 19.218], [6.112, 3.601, 22.375], [1.173, 6.379, 17.794], [8.874, 8.961, 19.168], [7.259, 5.352, 22.805], [6.123, 9.013, 18.784], [2.334, 3.597, 20.985], [10.074, 8.85, 22.76], [7.611, 8.97, 17.299], [7.03, 6.988, 17.691], [2.021, 1.843, 22.8], [6.235, 0.463, 17.288], [6.112, 7.102, 22.372], [9.226, 7.824, 16.819], [0.064, 6.827, 14.702], [5.296, 7.166, 18.724], [10.419, 4.963, 15.524], [3.588, 8.679, 19.162], [3.451, 1.846, 21.268], [7.262, 1.853, 22.81], [7.584, 0.103, 20.994], [4.803, 3.725, 18.567], [7.259, 8.853, 22.806], [3.45, 5.349, 21.268], [4.655, 10.473, 18.535], [2.331, 7.097, 20.981], [8.702, 8.852, 21.287], [8.276, 5.584, 15.725], [3.964, 1.845, 19.09], [5.687, 4.575, 16.84], [4.858, 0.1, 20.787], [10.079, 1.844, 22.757], [10.11, 0.09, 20.801], [9.995, 7.296, 18.565], [6.466, 4.158, 14.986], [10.461, 9.95, 13.33], [9.77, 4.43, 13.781], [3.94, 10.253, 14.259], [7.841, 3.21, 16.24], [1.262, 0.415, 14.12], [8.284, 7.219, 14.206], [1.403, 3.838, 18.56], [0.989, 8.547, 12.975], [1.476, 3.975, 12.249], [5.607, 7.525, 11.6], [6.7, 3.02, 18.601], [4.38, 7.366, 13.971], [5.078, 6.288, 12.807]]}, "structure_after_r2SCAN": {"cell_angstrom": [10.5, 10.5, 28.0], "elements": "Si O O O O O Si O O O O O Si Si O Si O O O Si O O O Si O Si Si Si O O Si Si O Si Si Si O O O Si Si O Si O O Si O O O O O Si O Si O O O O Si O Si O Si O O O O O O O O O O O O O O O Hf Hf O O O O O Hf Hf Hf Hf O O O O O O O Hf O Hf Hf O Hf O Hf Hf O O O O O Hf O O O O O O Hf O O O Hf O O Hf Hf O Hf O O Hf O Hf Hf O Hf O O O O O O Hf Hf Ti O O O O Pa Pa O O O O O Ti", "tags": "1101111100111111100001001000011101100010000010000010101010100010111001111112221212212121112122112122222122211121121221121211111222122122111222111111111111111", "positions_angstrom": [[9.506, 1.343, 11.384], [2.241, 5.984, 13.21], [5.498, 1.942, 7.759], [4.58, 3.404, 14.702], [7.992, 1.797, 11.064], [3.598, 7.961, 9.878], [2.528, 6.859, 9.372], [1.966, 4.001, 15.126], [8.62, 5.064, 6.659], [3.021, 6.167, 7.965], [3.19, 1.092, 12.41], [6.994, 4.304, 11.305], [4.999, 8.499, 10.484], [6.884, 2.717, 11.809], [4.17, 4.792, 12.031], [10.469, 3.762, 12.385], [8.321, 6.44, 12.13], [2.45, 4.68, 5.756], [6.457, 4.384, 7.988], [3.416, 8.642, 6.22], [3.221, 0.674, 7.399], [8.145, 5.771, 9.346], [1.993, 8.897, 7.016], [6.089, 3.212, 6.937], [2.432, 7.767, 15.25], [8.752, 9.887, 7.281], [2.376, 6.126, 6.45], [6.188, 8.374, 7.771], [5.011, 3.895, 5.933], [3.675, 1.453, 9.822], [2.574, 5.063, 11.932], [4.3, 0.992, 11.242], [9.232, 0.253, 5.982], [8.289, 5.31, 10.921], [1.556, 7.166, 14.007], [0.744, 7.982, 7.543], [3.233, 3.182, 7.752], [9.786, 8.64, 7.454], [1.1, 7.583, 9.076], [7.53, 5.58, 7.775], [8.826, 3.444, 6.56], [0.48, 1.343, 7.599], [0.002, 1.269, 6.04], [3.533, 9.895, 5.19], [2.287, 5.764, 10.513], [3.462, 3.5, 6.152], [7.404, 2.807, 6.089], [4.726, 8.61, 7.153], [8.807, 0.345, 8.6], [3.287, 2.171, 5.246], [3.243, 3.054, 17.12], [3.953, 1.818, 8.301], [9.676, 10.279, 11.707], [2.821, 0.724, 5.793], [2.912, 1.505, 15.078], [9.991, 2.781, 5.633], [5.467, 2.065, 11.465], [9.069, 2.975, 8.102], [3.218, 3.033, 15.456], [6.768, 6.92, 7.353], [9.789, 1.638, 8.66], [0.836, 6.633, 6.612], [2.879, 0.443, 13.872], [7.237, 9.408, 7.107], [4.812, 9.953, 11.158], [10.413, 1.76, 10.114], [10.099, 2.196, 12.612], [3.229, 7.18, 5.539], [1.272, 0.677, 5.279], [9.644, 4.42, 11.14], [7.099, 2.667, 13.393], [6.125, 8.635, 9.341], [3.347, 4.66, 19.115], [3.713, 9.409, 16.866], [10.617, 3.366, 17.159], [10.178, 4.902, 22.709], [2.12, 4.907, 22.748], [7.689, 3.159, 20.94], [4.644, 8.316, 15.236], [0.972, -0.348, 22.329], [9.133, 8.756, 14.084], [10.215, 3.151, 20.752], [2.122, 8.401, 22.748], [9.162, 5.083, 18.974], [4.922, 4.913, 22.69], [10.342, -0.252, 18.672], [3.553, 8.406, 21.214], [7.588, 4.567, 17.753], [2.517, 7.696, 17.347], [4.322, 6.848, 16.918], [4.924, 1.413, 22.692], [9.083, -0.301, 17.071], [10.214, 6.653, 20.752], [4.963, 6.658, 20.732], [1.228, 1.278, 18.658], [9.014, 1.258, 19.121], [8.806, 4.909, 21.236], [0.956, 8.53, 18.34], [8.805, 1.409, 21.236], [0.973, 6.654, 22.331], [7.691, 6.661, 20.941], [6.214, -0.339, 22.324], [4.922, 8.411, 22.688], [7.85, 1.328, 17.466], [0.974, 3.153, 22.331], [2.434, -0.347, 20.93], [4.962, 3.156, 20.736], [6.698, 5.483, 13.983], [6.712, 8.19, 15.474], [6.112, 4.911, 19.2], [6.215, 3.16, 22.323], [1.14, 5.967, 17.444], [8.954, 8.523, 19.108], [7.362, 4.911, 22.753], [6.161, 8.573, 18.765], [2.437, 3.156, 20.934], [10.178, 8.41, 22.708], [7.631, 8.606, 17.298], [7.13, 6.583, 17.694], [2.124, 1.403, 22.748], [6.344, 0.037, 17.298], [6.215, 6.661, 22.32], [9.243, 7.495, 16.72], [0.232, 6.609, 14.789], [5.361, 6.712, 18.663], [10.722, 4.7, 15.607], [3.643, 8.237, 19.09], [3.554, 1.406, 21.216], [7.365, 1.412, 22.758], [7.687, -0.337, 20.942], [4.922, 3.317, 18.529], [7.362, 8.412, 22.754], [3.553, 4.908, 21.216], [4.727, 10.046, 18.493], [2.434, 6.656, 20.929], [8.805, 8.412, 21.235], [8.559, 5.169, 15.858], [4.042, 1.426, 19.054], [5.762, 4.219, 16.821], [4.962, -0.341, 20.735], [10.182, 1.403, 22.705], [10.213, -0.35, 20.749], [10.052, 6.877, 18.432], [6.518, 3.728, 14.949], [10.492, 9.556, 13.145], [9.982, 4.441, 13.764], [3.992, 9.795, 14.116], [7.889, 2.788, 16.181], [1.302, 0.001, 13.927], [8.448, 6.826, 14.371], [1.508, 3.278, 18.589], [1.049, 8.143, 12.816], [1.558, 3.816, 12.063], [5.604, 7.367, 11.465], [6.799, 2.598, 18.544], [4.594, 6.939, 13.842], [5.413, 5.993, 12.614]]}, "run_times": ["melt and quench of 2 cells with the learned potential PET-MAD, 64 runs (157 atoms): 2,881 to 5,072 s each on 4 vCPUs (AMD EPYC, Intel Xeon).", "r²SCAN relaxation, 128 runs (157 atoms): 194 to 1,286 s each on 16 vCPUs (AMD EPYC, Intel Xeon).", "HSE06 single point, 4 runs (157 atoms): 409 to 692 s each on 16 vCPUs (AMD EPYC)."]}